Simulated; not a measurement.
{"formula": "Rb4AgAuP2", "space_group": "C2/m", "property": "band gap", "method": {"name": "HSE06, without phonons or spin–orbit coupling, but for the values that name the coupling", "program": "dft", "known_error": "In our tests on 80 compounds of Cu or Ag, HSE06 missed the measured gap by 0.35 eV on average, and was usually too narrow."}, "notes": ["The change that spin–orbit coupling makes to the gap is from HSE06 made self-consistent with it."], "values": {"band_gap_eV": 1.61, "gap_type": "direct", "valence_top_at": "Γ", "conduction_bottom_at": "Γ", "least_direct_gap_eV": 1.61, "band_gap_with_spin_orbit_eV": 1.57, "least_direct_gap_with_spin_orbit_eV": 1.57}, "structure": {"cell": {"a": 7.737, "b": 10.207, "c": 6.114, "beta": 90.44}, "sites": [["Rb", "8j", 0.1426, 0.3294, 0.7475], ["Ag", "2a", 0, 0, 0], ["Au", "2c", 0, 0, 0.5], ["P", "4i", 0.2433, 0, 0.7479]], "relaxed_in": "r²SCAN+rVV10", "starting_structure": "a calculated one from the Open Quantum Materials Database"}, "ground_state": {"method": "r²SCAN+rVV10", "program": "dft", "energy_above_hull_meV_per_atom": 0, "band_gap_eV": 1.21, "band_gap_with_spin_orbit_eV": 1.16, "magnetic_order": "none"}, "run_times": {"this_property": ["HSE06 single point with band energies (8 atoms, 75 k-points, bands at 5 k-points): 24 s on 16 vCPUs (Intel Xeon).", "HSE06 single point (8 atoms, 3×3×3 k-mesh): 12 s on 16 vCPUs (Intel Xeon).", "HSE06+SOC single point (8 atoms, 3×3×3 k-mesh): 46 s on 16 vCPUs (Intel Xeon).", "Together these used 22 vCPU-minutes."]}}